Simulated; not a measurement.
{"formula": "Li4PTe", "space_group": "P-1", "property": "effective masses", "method": {"name": "r²SCAN without spin–orbit coupling or phonons, as the bare bands' conductivity masses, averaged over each edge's carriers at 300 K", "program": "The DFT code and BoltzTraP2 26.3.1", "known_error": "In our tests against HSE06 with spin–orbit coupling, r²SCAN's mean masses were 8% off for the electrons of 12 semiconductors and 13% off for the holes of nine, which were mostly too light."}, "notes": ["A carrier's mass is the harmonic mean over directions.", "The distance to the next band is the least at one k-point, among the states within 0.1 eV of the edge.", "Coordinates of k are in the reciprocal axes of the conventional cell.", "The remaining notes are on the crystal's structure and ground state.", "The gap in r²SCAN is typically 20 to 30% too narrow, by our tests."], "caution": "Some of these results are doubtful; see the notes after them.", "values": {"electron_mass_mₑ": 0.26, "electron_masses_by_direction_mₑ": {"along a": 0.088, "at 18° from c": 6.1, "at 6° from the normal to the ac plane": 15}, "electron_density_of_states_mass_mₑ": 1.9, "effective_density_of_conduction_states_at_300_K_per_cm3": 6.4e+19, "conduction_bottom_at": "near k = (0.51, 0.07, −0.39)", "distance_to_the_next_conduction_band_eV": 0.27, "hole_mass_mₑ": 1.1, "hole_masses_by_direction_mₑ": {"at 15° from a": 0.5, "at 6° from [111]": 1.6, "at 5° from [01−1]": 11}, "hole_density_of_states_mass_mₑ": 2.5, "effective_density_of_valence_states_at_300_K_per_cm3": 1e+20, "valence_top_at": "zone-boundary point k = (0, 0.5, −0.5)", "distance_to_the_next_valence_band_eV": 0.08}, "structure": {"cell": {"a": 5.358, "b": 7.263, "c": 7.468, "alpha": 111.69, "beta": 106.88, "gamma": 103.68}, "sites": [["Li", "2i", 0.0537, 0.27, 0.4602], ["Li", "2i", 0.2106, 0.2242, 0.8163], ["Li", "2i", 0.2813, 0.6537, 0.2517], ["Li", "2i", 0.4286, 0.0429, 0.2118], ["P", "2i", 0.2855, 0.0108, 0.4874], ["Te", "2i", 0.251, 0.6469, 0.8525]], "relaxed_in": "r²SCAN", "starting_structure": "a calculated one from the Alexandria database"}, "ground_state": {"method": "r²SCAN", "program": "dft", "energy_above_hull_meV_per_atom": 53, "magnetic_order": "none"}, "notes_on_the_results": {"notes": ["A check of the slopes at some points suggests that the interpolation makes the electrons about 7% too light."]}, "run_times": {"this_property": ["r²SCAN single point with band energies, 5 runs (12 atoms, 45 k-points): from 10 s (bands at 268 k-points) to 14 s (bands at 320 k-points) on 16 vCPUs (Intel Xeon), summing to 57 s.", "r²SCAN single point with band energies (12 atoms, 45 k-points, bands at 1 k-point): 5 s on 4 vCPUs (AMD EPYC).", "BoltzTraP2, band interpolation and Boltzmann transport (12 atoms, 4 bands, 652 irreducible k-points): 12 s on 4 vCPUs (Intel Xeon).", "Together these used 16 vCPU-minutes."]}}